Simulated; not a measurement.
{"formula": "CaYNiO4", "space_group": "I4mm", "property": "band gap", "method": {"name": "HSE06, without phonons or spin–orbit coupling", "program": "dft", "known_error": "In our tests HSE06 and r²SCAN disagreed on which magnets are half-metals, as on Co₂MnSi and Co₂FeSi, and we have no test of one spin's gap against measurement."}, "notes": ["HSE06 exaggerates a metal's splitting of the spins, and can make a half-metal of one that really has no such gap, or no moments.", "The calculation keeps the crystal's symmetry, so it could miss a gap that needs orbitals or charges to order, or atoms to pair.", "The remaining notes are on the crystal's structure and ground state.", "r²SCAN+U can choose the wrong magnetic order, or give one to a crystal that really has none."], "caution": "The crystal's structure or ground state is in some doubt; see the notes after the results.", "structure": {"cell": {"a": 3.702, "c": 11.752}, "sites": [["Ca", "2a", 0, 0, 0], ["Y", "2a", 0, 0, 0.2805], ["Ni", "2a", 0, 0, 0.637], ["O", "2a", 0, 0, 0.4664], ["O", "2a", 0, 0, 0.8092], ["O", "4b", 0, 0.5, 0.1487]], "relaxed_in": "r²SCAN+U (U = 2.4 eV on Ni)", "starting_structure": "a guess, made by putting other elements into a known structure and scaling its cell"}, "values": {"band_gap_eV": 0.0, "gap_of_one_spin_eV": 3.52, "sizes_of_the_largest_moments_within_atomic_spheres_μB": {"Ni": 1.09}}, "ground_state": {"method": "r²SCAN+U", "program": "dft", "energy_above_hull_meV_per_atom": 59, "band_gap_eV": 0.0, "magnetic_order": "ferromagnetic", "kind_of_order_is_decided_in_this_method": false}, "notes_on_the_results": {"notes": ["It is a half-metal in HSE06: the minority spin has a gap of 3.52 eV, with the Fermi level about 1.7 eV above the gap's lower edge.", "In r²SCAN+U it is a half-metal too.", "The remaining notes are on the crystal's structure and ground state.", "The magnetic order is undecided, since the lowest states are too close to rank with confidence.", "The Ni ions lie on a symmetry axis and, by a rough count from the net moment, may have their d level partly filled, and no run started from a Jahn–Teller distortion that alternates from ion to ion. So r²SCAN+U could have missed a gap that needs such a distortion, or an order of the orbitals or charges.", "The crystal comes out as a metal with its U, which suits insulators: a U favours moments, and an order of charges or orbitals that would open a gap can be missed."]}, "run_times": {"this_property": ["HSE06 single point with band energies, 2 runs (7 atoms, 243 k-points, bands at 7 k-points, spin-polarised): 32 to 37 s each on 16 vCPUs (AMD EPYC).", "PBEsol+U single point, 2 runs (7 atoms, 32 k-points, spin-polarised): 6 s each on 4 vCPUs (AMD EPYC).", "PBEsol+U search for the lowest filling of the orbitals (7 atoms, 32 k-points, spin-polarised, light settings): 13 s on 4 vCPUs (AMD EPYC).", "Together these used 20 vCPU-minutes."]}}